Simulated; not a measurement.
{"series": "Loss of Cp from GaCpZ2 as a radical, in the gas", "what_changes": "the ligand Z, which stays", "about": "These values are gathered from the members' own records, and the series may have further members that aren't given here. A pair of members is compared in the methods that have both. The methods disagree on it if two put it in opposite orders, each by more than any stated margin, and it's otherwise too close to tell if one is within that margin. Signs are counted likewise. A percentage is null where the mean size is within the margin. Agreement between methods doesn't show that they're right.", "quantities": [{"quantity": "the reaction's enthalpy at 298 K, in kJ/mol", "methods_and_checks": ["Single points, in Gaussian bases, on PBE0-D3(BJ) structures, with shared vibrational and spin–orbit terms. CCSD(T) is in a triple-zeta basis, with MP2's correction to quadruple zeta. A member may never have been made. The check that follows covers only the members that are marked as within it. On 36 measured main-group bond enthalpies (nearly all to H, halogens or alkyls, and none of them to Ga or In), ωB97M-V is off by a mean of 10 kJ/mol (3.1%), and passes the marks that were set beforehand."], "members": [{"member": "GaCp3 (Z = Cp)", "note": "By the learned potential, GaCp2 has a rearranged form, with 1 C–Ga bond broken, that is about 8 kJ/mol lower. The values are for the intact form.", "ωB97M-V": 246.7, "PBE0-D3(BJ)": 244.8, "r²SCAN-D4": 234.8, "ωB97M(2)": 260.2, "CCSD(T)": 257.9}, {"member": "GaCpMe2 (Z = Me)", "ωB97M-V": 287.8, "PBE0-D3(BJ)": 285.9, "r²SCAN-D4": 278.2, "ωB97M(2)": 299.0, "CCSD(T)": 297.2}, {"member": "GaCpCl2 (Z = Cl)", "ωB97M-V": 254.0, "PBE0-D3(BJ)": 254.0, "r²SCAN-D4": 246.0, "ωB97M(2)": 267.5, "CCSD(T)": 267.6}], "agreement": {"margin": 4.0, "all methods": {"on_each_member's_sign": {"agree": 3, "disagree": 0}, "on_each_pair's_order": {"agree": 3, "disagree": 0}}, "PBE0-D3(BJ) against ωB97M-V": {"on_each_member's_sign": {"agree": 3, "disagree": 0}, "on_each_pair's_order": {"agree": 3, "disagree": 0}, "mean_difference": -1.27, "mean_absolute_difference_as_percent_of_the_mean_size": 0.5, "mean_absolute_difference_in_changes_between_members_as_percent_of_their_mean_size": 4.6}, "r²SCAN-D4 against ωB97M-V": {"on_each_member's_sign": {"agree": 3, "disagree": 0}, "on_each_pair's_order": {"agree": 3, "disagree": 0}, "mean_difference": -9.83, "mean_absolute_difference_as_percent_of_the_mean_size": 3.7, "mean_absolute_difference_in_changes_between_members_as_percent_of_their_mean_size": 9.5}, "ωB97M(2) against ωB97M-V": {"on_each_member's_sign": {"agree": 3, "disagree": 0}, "on_each_pair's_order": {"agree": 3, "disagree": 0}, "mean_difference": 12.7, "mean_absolute_difference_as_percent_of_the_mean_size": 4.8, "mean_absolute_difference_in_changes_between_members_as_percent_of_their_mean_size": 5.6}, "CCSD(T) against ωB97M-V": {"on_each_member's_sign": {"agree": 3, "disagree": 0}, "on_each_pair's_order": {"agree": 3, "disagree": 0}, "mean_difference": 11.4, "mean_absolute_difference_as_percent_of_the_mean_size": 4.3, "mean_absolute_difference_in_changes_between_members_as_percent_of_their_mean_size": 10.2}}}]}